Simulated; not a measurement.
{"kind": "a ferroelectric domain wall in a random alloy", "material": "Al₀.₈₇₀B₀.₁₃₀N", "phase": "wurtzite (P6₃mc), whose non-polar parent has flat hexagonal layers. That phase is assumed, and needn't be the stable one, nor switch in practice", "condition": "on its own relaxed lattice", "wall": "180° wall on (21-30), an IDB* with a kink every 2½ cells, whose step moves those kinks", "method": "Plane-wave PAW DFT at 0 K, with no applied field and no zero-point energy, in the DFT code, whose builds are named with the runs below. The main method is r²SCAN+rVV10, on whose forces the structures were relaxed. The periodic cell has 216 sites and two walls, and is 27 Å long. It holds one random arrangement (number 2), with the guests spread evenly over the planes, and its lattice is the single domain's, relaxed in the host's shape. The wall's energy is the mean of four walls, from two cells in which the domains have changed places, so that the alloy's local preference for either domain cancels. One wall was then put at four places, 1.0 Å apart, which climbing elastic bands join. The learned potential PET-MAD proposed starts and steps. It relaxed 6 shaken copies of each single domain, 11 of each place of the wall and several starting paths for each band, and DFT tried the lowest. A copy of a single domain in which a row had reversed wasn't counted, though in a rich alloy one can be lower. The values in r²SCAN, PBEsol, LDA and HSE06 are single points on the main method's structures, stretched as each one's lattice of the pure host is, which tend to agree better than separate relaxations would. In a rich alloy the pure host's stretch leaves the other methods under stress. The DFT code's energies are on a shifted 2×2×1 k-mesh, at a cutoff of 540 eV (510 in HSE06). Its search for lower electronic states was on for each of those points, which were closed shells, without spin. Each step reverses only two columns, so its barrier goes by the few cations in those, and no mean is given.", "numerical_checks": "One arrangement in a small cell is only a sample. Along one series of AlScN the wall's energy strayed from a smooth trend by up to about 20%. Barriers hold only for the cell that is named, since in AlN eight lone defects' effects on one changed by 100% of their mean size, on average, in a cell of twice the area.", "series": ["The 180° wall on (21-30), an IDB* with a kink every 2½ cells, whose step moves those kinks, in AlN alloyed with B, in arrangement 2, changing the share of its Al that is replaced", "The 180° wall on (21-30), an IDB* with a kink every 2½ cells, whose step moves those kinks, in AlN with about 12% of its Al replaced, in arrangement 2, changing the guests"], "lab_check": "No measured barrier or binding energy was found, nor any directly measured wall energy, so those are unchecked. The main method met five of six marks on walls' structure and gap, which were set beforehand. At GaN's (10-10) wall one domain's Ga layers lie 7.5 pm along c from the other's N layers, against a measured 8 ± 1 (7% less), and the wall expands by 4.7 pm, against 0 ± 4, which is the miss (1.7% of the planes' spacing; Labat et al., doi:10.1021/acsnano.5b03857). That plane is lower than (11-20), as is seen. The gap there is unchanged within 0.4%, where luminescence suggests a fall of 0.55% (arXiv:1607.04036). That met its mark only barely, so small changes of a gap shouldn't be trusted. In GaN with 31% Sc, the steps between facing columns are 2% larger for the metals, and 15% smaller for N, than those imaged in a film that its authors modelled at that share (arXiv:2312.08645).", "doubts": ["Some of these results are doubtful; see the notes after them."], "wall_energy_mJ_per_m2": {"r²SCAN+rVV10": 304, "r²SCAN": 288, "PBEsol": 301, "LDA": 320, "HSE06": 294}, "agreement": "The methods agree on the sign of the wall's energy, and span 10% of the largest value.", "frame": "The wall lies in the xy plane, with the domain A above it and B below, and a step moves it upwards, so that B grows. From the non-polar parent, A's cations are shifted against its anions towards +x, and B's towards −x, and at a 90° wall both towards +z as well. A row is a line of atoms along x.", "steps": [{"band": 1, "cations_in_the_rows_that_reverse": {"Al": 3, "B": 1}, "barrier_upwards_and_downwards_eV": {"r²SCAN+rVV10": [0.573, 0.836], "r²SCAN": [0.55, 0.836], "PBEsol": [0.626, 0.843], "LDA": [0.692, 0.88], "HSE06": [0.605, 0.874]}}, {"band": 3, "cations_in_the_rows_that_reverse": {"Al": 4}, "barrier_upwards_and_downwards_eV": {"r²SCAN+rVV10": [0.841, 0.756], "r²SCAN": [0.854, 0.756], "PBEsol": [0.723, 0.689], "LDA": [0.747, 0.722], "HSE06": [0.818, 0.741]}}], "in_r²SCAN+rVV10": {"lattice_Å": {"a": 3.04, "c": 4.872}, "shift_between_the_domains_as_a_share_of_the_pure_host's": 0.99, "wall's_area_in_the_cell_Å2": 78.4, "pure_host's_wall_energy_mJ_per_m2": 292, "bonds_and_charges": {"about": "An ion's neighbours are the counter-ions within 1.27 times the mean of its three shortest bonds.", "in_a_single_domain": {"Al": {"ions_by_number_of_neighbours": {"4": 94}, "shortest_mean_longest_bond_Å": [1.825, 1.882, 1.972], "least_and_most_Bader_charge": [2.49, 2.51]}, "N": {"least_and_most_Bader_charge": [-2.51, -2.25]}, "B": {"ions_by_number_of_neighbours": {"3": 1, "4": 13}, "shortest_mean_longest_bond_Å": [1.501, 1.651, 1.774], "least_and_most_Bader_charge": [2.18, 2.24]}}, "within_2.9_Å_of_the_walls": {"Al": {"ions_by_number_of_neighbours": {"4": 42}, "shortest_mean_longest_bond_Å": [1.79, 1.876, 1.963], "least_and_most_Bader_charge": [2.49, 2.51]}, "N": {"least_and_most_Bader_charge": [-2.52, -2.31]}, "B": {"ions_by_number_of_neighbours": {"3": 1, "4": 5}, "shortest_mean_longest_bond_Å": [1.506, 1.631, 1.713], "least_and_most_Bader_charge": [2.2, 2.24]}}}}, "gap_on_the_k-mesh,_which_misses_Γ,_in_a_single_domain_and_with_the_walls_eV": {"r²SCAN+rVV10": [4.32, 4.27], "HSE06": [5.07, 5.03]}, "structure_in_r²SCAN+rVV10": {"about": "The atoms within 2.9 Å of the plane where the domains were joined, in Å.", "cell": [[9.743, 0.0, 0.0], [0.0, 8.044, 0.0], [-0.015, 2.773, 26.992]], "atoms": ["B -0.464 2.283 -2.707", "N 2.612 2.308 -2.598", "Al 4.456 2.339 -2.705", "N 7.630 2.328 -2.735", "Al 1.964 4.022 -2.331", "N 0.087 3.825 -2.409", "Al 6.953 4.024 -2.311", "N 5.061 4.053 -2.300", "Al -0.403 7.518 -1.745", "N 2.487 7.399 -1.506", "Al 4.396 7.494 -1.664", "N 7.488 7.446 -1.692", "Al 1.830 1.164 -1.361", "N 0.006 1.273 -1.620", "Al 7.028 1.166 -1.406", "N 5.065 1.160 -1.418", "Al -0.293 4.540 -0.728", "N 2.457 4.833 -0.661", "Al 4.397 4.710 -0.692", "N 7.555 4.618 -0.623", "B 1.933 6.344 -0.416", "N 0.311 6.311 -0.460", "Al 6.934 6.328 -0.357", "N 5.057 6.370 -0.347", "B 0.393 1.877 0.674", "N 1.893 1.793 0.418", "Al 5.131 1.785 0.345", "N 6.988 1.755 0.360", "Al 2.566 3.519 0.710", "N -0.190 3.265 0.728", "Al 7.639 3.386 0.752", "N 4.477 3.473 0.722", "Al 0.305 6.971 1.270", "N 2.190 6.880 1.171", "Al 5.134 6.994 1.391", "N 7.058 6.975 1.406", "Al 2.676 0.588 1.642", "N -0.214 0.759 1.541", "Al 7.623 0.676 1.679", "N 4.550 0.682 1.758", "Al 0.219 4.040 2.404", "N 2.090 4.040 2.416", "Al 5.176 4.063 2.351", "N 7.078 3.936 2.471", "Al 2.710 5.784 2.614", "N -0.280 5.818 2.627", "Al 7.595 5.767 2.697", "N 4.590 5.804 2.694"]}, "notes_on_the_results": {"doubts": ["Band 2 has more humps than its images resolve, so a lower form or path may have been missed."]}, "run_times": ["r²SCAN+rVV10 relaxation of the unit cell, with starts or steps proposed by the learned potential PET-MAD, and its Berry phases (4 atoms): 26 s on 8 vCPUs (AMD EPYC).", "r²SCAN+rVV10 relaxations and elastic bands of a clean wall in the DFT code, with starts or steps proposed by the learned potential PET-MAD (108 atoms): 710 s on 8 vCPUs (AMD EPYC).", "r²SCAN+rVV10 single points, with a search for lower electronic states (108 atoms): 142 s on 8 vCPUs (AMD EPYC).", "r²SCAN+rVV10 relaxations of the alloy's two single domains, in the DFT code, with starts or steps proposed by the learned potential PET-MAD (216 atoms): 382 s on 16 vCPUs (AMD EPYC).", "r²SCAN+rVV10 relaxations of the alloy with the wall at one place, in the DFT code, with starts or steps proposed by the learned potential PET-MAD, 5 runs (216 atoms): 185 to 321 s each on 16 vCPUs (AMD EPYC, Intel Xeon).", "r²SCAN+rVV10 elastic bands of one step of the wall, in the DFT code, with starts or steps proposed by the learned potential PET-MAD, 3 runs (216 atoms): 963 to 1,961 s each on 16 vCPUs (AMD EPYC).", "r²SCAN+rVV10 single points, with a search for lower electronic states (216 atoms): 488 s on 16 vCPUs (AMD EPYC).", "r²SCAN relaxation of the unit cell, with starts or steps proposed by the learned potential PET-MAD, and its Berry phases (4 atoms): 22 s on 8 vCPUs (AMD EPYC).", "r²SCAN single points, with a search for lower electronic states (216 atoms): 190 s on 16 vCPUs (AMD EPYC).", "PBEsol relaxation of the unit cell, with starts or steps proposed by the learned potential PET-MAD, and its Berry phases (4 atoms): 20 s on 8 vCPUs (AMD EPYC).", "PBEsol single points, with a search for lower electronic states (216 atoms): 247 s on 16 vCPUs (AMD EPYC).", "LDA relaxation of the unit cell, with starts or steps proposed by the learned potential PET-MAD, and its Berry phases (4 atoms): 17 s on 8 vCPUs (AMD EPYC).", "LDA single points, with a search for lower electronic states (216 atoms): 245 s on 16 vCPUs (AMD EPYC).", "HSE06 relaxation of the unit cell, with starts or steps proposed by the learned potential PET-MAD (4 atoms): 19 s on 8 vCPUs (AMD EPYC).", "HSE06 single points, with a search for lower electronic states (216 atoms): 103 s on one H200."]}